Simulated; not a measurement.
{"formula": "Be2GeSiP4", "space_group": "I-4", "property": "point defect", "of": {"defect": "As on Si's site"}, "method": {"name": "r²SCAN supercell at one k-point, searched from several starting structures in PBEsol, corrected for its size, and set against HSE06's band edges", "program": "VASP 6.6.1, with our DFT code for the band edges and the permittivity, and pydefect 0.10.1 for the correction", "known_error": "Twenty donors' levels were 0.15 eV from measured ones on average, but the seven deeper than 0.1 eV were 0.4 off and the worst 1.4; formation energies were 0.5 eV off for Schottky and Frenkel pairs, nearly all in halides, and a like calculation of neutral oxygen vacancies was 0.8 eV off."}, "notes": ["Charges from +1 to −1 were calculated, in a supercell of 48 atoms whose images lie 9.6 Å apart. There, at one mean-value k-point, away from Γ, VASP relaxed ten defect structures with PBEsol, and then, with r²SCAN, the best at each charge that the defect held. A relaxation stops, often at its first step in the second functional, once it is predicted to gain under 4 meV more in the first or 8 meV in the second, and that gain is counted. One that runs out of steps may have up to 50 meV left. The size correction (after Kumagai and Oba) uses a static permittivity of 10.2 to 10.6 by axis.", "Only the nearest neighbours are listed, so longer bonds may be left out."], "caution": "Some of these results are doubtful; see the notes after them.", "structure": {"cell": {"a": 5.152, "c": 10.293}, "sites": [["Be", "2a", 0, 0, 0], ["Be", "2c", 0, 0.5, 0.25], ["Ge", "2b", 0, 0, 0.5], ["Si", "2d", 0, 0.5, 0.75], ["P", "8g", 0.2306, 0.2437, 0.1274]], "relaxed_in": "r²SCAN", "starting_structure": "a calculated one from the Open Quantum Materials Database"}, "values": {"host_band_gap_eV": 1.58, "stable_charges": [1, 0], "transition_levels": [{"charges": "+1/0", "above_valence_band_eV": 1.41, "below_conduction_band_eV": 0.17}], "formation_energy_with_fermi_level_at_valence_band_top_eV": {"+1": 0.09, "0": 1.49, "-1": 3.34}, "formation_energy_with_fermi_level_in_mid_gap_eV": 0.88, "growth_for_these_energies": {"favours_the_defect": "most", "chemical_potentials_from_elements_at_0_K_eV": {"As": -0.01, "Si": -0.61}, "in_equilibrium_with": ["solid BeGeP₂ from the Materials Project", "solid BeSiP₂ from the Materials Project", "solid GeAs₂ from the Materials Project", "solid BeP₂ from the Materials Project"]}, "unpaired_electrons": {"+1": 0, "0": 1}, "capture_of_a_carrier": {"charge_before": 0, "captures": "hole", "zero_phonon_line_eV": 1.41, "relaxation_energy_eV": 0.18, "mean_phonon_energy_meV": 42, "huang_rhys_factor": 4.2, "classical_barrier_to_nonradiative_capture_eV": 2.14, "emission_peak_if_radiative_eV": 1.23, "emission_width_at_300_K_eV": 0.25}}, "ground_state": {"method": "r²SCAN", "program": "our DFT code", "energy_above_hull_meV_per_atom": 0, "magnetic_order": "none"}, "notes_on_the_results": {"notes": ["Aligned by the mean electrostatic potential, HSE06's valence-band top lies 0.31 eV below r²SCAN's, and its conduction-band bottom 0.16 eV above r²SCAN's, whose gap is 1.11 eV with the supercell's settings. Unless it is said below, a deep level stays put while those edges move, so its depth changes by that edge's shift.", "No negative state was found to be stable in the gap (though the crossing (0/−1) lies only 0.26 eV inside the conduction band).", "At a charge of +1, it has 4 P at 2.33 Å, where Si had 4 P at 2.26 Å. At a charge of 0, with one unpaired electron and 77% of the atoms' spin on four P and one As, it has 4 P at 2.37 to 2.40 Å, where Si had 4 P at 2.26 Å.", "At a charge of 0 the defect can capture a hole from the valence-band top, which frees 1.41 eV. The atoms then move, by 1.1 amu^½ Å in mass-weighted distance, and give 0.18 eV to phonons, so the emission peaks at 1.23 eV. Of that relaxation, 0.02 eV is the correction for the cell's size, mostly for the ions' polarisation beyond it. The motion and its forces are only those within the cell. By the forces that set off that motion, the phonons' mean energy is 42 meV, and so the Huang–Rhys factor is 4.2. That makes the band 0.20 eV wide at half its height in the cold, and 0.25 eV at 300 K. The two states' parabolas cross 2.1 eV up, which is the classical barrier to capture without light. Any error in HSE06's gap passes into these energies. Stiff modes rule the phonons' mean energy, so the Huang–Rhys factor is a lower bound. In our tests in GaN, this method's emission peaks were 0.15 to 0.9 eV too low.", "These further numbers aren't settled. At a charge of 0 the search for a trapped electron found one that is bound by 0.22 eV, but only 22% of it lies on its leading atom. The distortion that traps the electron costs 0.19 eV, so that its light would peak at 1.16 eV.", "The remaining notes are on the crystal's structure and ground state.", "At its size, the gap in r²SCAN is typically 20 to 40% too narrow, by our tests, and can be under half the real one."]}, "run_times": {"this_property": ["Our DFT code, r²SCAN single point (8 atoms, 75 k-points): 7 s on 4 vCPUs (AMD EPYC).", "Our DFT code, HSE06 single point with band energies (8 atoms, 128 k-points, bands at 2 k-points): 36 s on 16 vCPUs (AMD EPYC).", "Our DFT code, r²SCAN single point with band energies (8 atoms, 128 k-points, bands at 4 k-points): 7 s on 4 vCPUs (AMD EPYC).", "Our DFT code, r²SCAN DFPT Γ-point phonons, permittivity and Born charges with their ground state (8 atoms, 128 k-points, 432-point k-mesh for the density and further k-points of its own for the field's response): 24 s on 16 vCPUs (AMD EPYC).", "pydefect, finite-size charge corrections, 15 runs: 2 to 3 s each on 4 vCPUs (AMD EPYC), summing to 36 s.", "Its runs, timed or not, include those on the perfect crystal, and any on an element, but not those behind its hull of competing phases."]}}